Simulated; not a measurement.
{"formula": "CaScAgAu", "space_group": "P4mm", "property": "Mössbauer parameters", "of": {"nucleus": "197Au"}, "method": {"name": "r²SCAN", "program": "dft", "known_error": "Those of linear gold(I) were 11 to 38% too small, and those of square-planar gold(III) up to 1.9 mm/s off, most of all where the measured one is near zero."}, "notes": ["Spin–orbit coupling is left out, which can move the gradients at and beside Au. In our tests it moved some heavy elements' by next to nothing, and Bi's in Bi₂Se₃ by over half.", "The line was fitted to shifts from −1.47 to +2.45 mm/s, so one outside that range may be further off."], "structure": {"cell": {"a": 3.487, "c": 7.198}, "sites": [["Ca", "1a", 0, 0, 0], ["Sc", "1a", 0, 0, 0.4843], ["Ag", "1b", 0.5, 0.5, 0.7086], ["Au", "1b", 0.5, 0.5, 0.2847]], "relaxed_in": "r²SCAN", "starting_structure": "a calculated one from the Alexandria database"}, "values": {"sites": {"Au": {"isomer_shift_mm_per_s": null, "quadrupole_splitting_mm_per_s": -0.9, "Vzz_1e21_V_per_m2": -8.48, "asymmetry": 0, "Vzz_axis": "along c (towards a neighbouring Ag)"}}}, "ground_state": {"method": "r²SCAN", "program": "dft", "energy_above_hull_meV_per_atom": 27, "magnetic_order": "none"}, "notes_on_the_results": {"notes": ["The parameters are for atoms at rest. Velocities are for the γ ray of 77.3 keV. The splitting has the sign of eQVzz, for the ground level's tabulated quadrupole moment Q of +547 mb (Stone, IAEA, INDC(NDS)-0833, 2021).", "At Au the isomer shift comes out as +6.22 mm/s.", "By Löwdin's projections in the DFT code, Au's d orbitals hold 9.62 electrons, and dxy + dx²−y² − (dxz + dyz)/2 − dz² is 0.00, with z along the axis of Vzz. These counts move charge from anions to cations, so they compare only between sites with like neighbours, and to about 0.03 electron. A positive imbalance makes Vzz more positive, but uneven p orbitals, which aren't counted, often outweigh it.", "The isomer shift is against a source in Pt, from the density at the nucleus by a straight line that is fitted to the measured shifts of 12 sites. It misses those by nearly a fifth of their range, so the shift isn't given as a value."]}, "run_times": {"this_property": ["r²SCAN single point with electric field gradients (4 atoms, 11,264 k-points): 48 s on 4 vCPUs (AMD EPYC).", "r²SCAN single point with electric field gradients on a coarser k-mesh as a check (4 atoms, 4,536 k-points): 89 s on 4 vCPUs (Intel Xeon).", "r²SCAN single point (4 atoms, 2,352 k-points): 34 s on 4 vCPUs (AMD EPYC).", "Together these used 11 vCPU-minutes."]}}